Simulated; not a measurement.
{"formula": "Sr2Ru2Si2C", "space_group": "C2/m", "property": "relaxed structure and formation energy", "method": {"name": "r²SCAN", "program": "dft", "known_error": "On alloys and other crystals with few anions or none in our tests, it missed measured formation enthalpies by 0.05 eV per atom and volumes by 1.5% on average. Its competing phases and elements may have used any of our builds. Put on one zero, their energies agreed within 0.13 meV per atom in nine of ten, but about one magnetic run in fifty ended in another state."}, "notes": ["A learned potential took the relaxation's first steps, and DFT finished it. No distortion of lower symmetry was looked for, except any that an order of spins or orbitals brings, so the crystal may be unstable against one.", "The hull is built from a list of measured and predicted phases of these elements, in the same method. Most of those were relaxed by a learned potential and then loosely by DFT, which in a few left the potential's cell as it was.", "In our tests the cohesive energies of 22 transition metals missed by 0.4 eV per atom on average, and a compound carries its elements' errors in proportion.", "The states at the Fermi level are averaged over about 0.1 eV.", "Our list of phases has no other structure of this formula, so none was compared."], "values": {"formation_energy_eV_per_atom": -0.554, "energy_above_hull_meV_per_atom": 35, "cohesive_energy_eV_per_atom": 5.29, "band_gap_eV": 0.0, "states_at_fermi_level_per_eV_per_atom": 0.28, "unenhanced_sommerfeld_coefficient_mJ_per_K2_per_mol_of_atoms": 0.67, "density_g_per_cm3": 5.31, "volume_Å3_per_atom": 19.92, "magnetic_order": "none", "dimensions_of_bonding": 3, "is_polar": false, "nearest_neighbours_Å": {"Ru–C": 1.87, "Ru–Si": 2.37, "Sr–C": 2.85}, "neighbours": {"Sr": "2 C at 2.85 Å (94° apart), 5 Si (1 at 3.15, 2 at 3.31 and 2 at 3.41 Å) and 6 Ru at 3.30 to 3.60 Å [1 more Si at 3.70 Å]", "Ru": "1 C at 1.87 Å, 3 Si (2 at 2.37 and 1 at 2.38 Å), 2 Ru at 3.09 Å and 6 Sr at 3.30 to 3.60 Å", "Si": "3 Ru (2 at 2.37 and 1 at 2.38 Å) and 5 Sr (1 at 3.15, 2 at 3.31 and 2 at 3.41 Å) [1 more Sr at 3.70 Å]", "C": "2 Ru at 1.87 Å (180° apart) and 4 Sr at 2.85 Å [CRu₂Sr₄ octahedron, uneven bonds, angles 86 to 94°]"}, "shortest_distances_of_other_pairs_Å": {"Si–Si": 3.62, "Sr–Sr": 3.84}, "lowest_mixture_of_other_formulas": [{"formula": "SrRu2Si2", "space_group": "Fddd", "share_of_atoms": 0.476, "formation_energy_eV_per_atom": -0.759, "structure_is_from": "Alexandria"}, {"formula": "SrRuSi", "space_group": "P4/nmm", "share_of_atoms": 0.286, "formation_energy_eV_per_atom": -0.65, "structure_is_from": "OQMD"}, {"formula": "Sr2C3", "space_group": "C2/m", "share_of_atoms": 0.238, "formation_energy_eV_per_atom": -0.172, "structure_is_from": "our own calculations"}], "energy_above_that_mixture_meV_per_atom": 35}, "structure": {"cell": {"a": 11.359, "b": 4.159, "c": 7.406, "beta": 127.16}, "sites": [["Sr", "4i", 0.4383, 0, 0.6906], ["Ru", "4i", 0.191, 0, 0.0813], ["Si", "4i", 0.1895, 0, 0.7581], ["C", "2a", 0, 0, 0]], "relaxed_in": "r²SCAN", "before_relaxation": {"source": "a calculated one from the Alexandria database", "space_group": "C2/m", "cell": {"a": 11.413, "b": 4.182, "c": 7.434, "beta": 127.61}, "sites": [["Sr", "4i", 0.4374, 0, 0.691], ["Ru", "4i", 0.1923, 0, 0.0825], ["Si", "4i", 0.1856, 0, 0.7528], ["C", "2a", 0, 0, 0]]}}, "notes_on_the_results": {"notes": ["The formation energy is relative to fcc Sr (ferromagnetic in r²SCAN, unlike the real metal; the moments lower that metal by about 8 meV per Sr atom), hcp Ru, diamond Si and graphite.", "No moments survive from a start with parallel spins.", "Its electrons could fill whole bands, but these overlap the next by at least 1.70 eV."]}, "run_times": {"relaxation_and_ground_state": ["The learned potential PET-MAD, first guess at the structure, which DFT may not use (7 atoms): 17 s on 4 vCPUs (AMD EPYC).", "r²SCAN single point, 3 runs (7 atoms): from 7 s (240 k-points, light settings) to 12 s (240 k-points, spin-polarised, light settings) on 4 vCPUs, summing to 31 s.", "r²SCAN single point (7 atoms, 672 k-points): 8 s on 16 vCPUs (AMD EPYC).", "r²SCAN relaxation (7 atoms, 288 k-points, 6 steps): 10 s on 16 vCPUs (AMD EPYC).", "r²SCAN single point with band energies (7 atoms, 360 k-points, bands at 477 k-points): 10 s on 16 vCPUs (AMD EPYC).", "Together these used 11 vCPU-minutes."]}}